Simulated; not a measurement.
{"material": "amorphous SiO₂/largely crystalline HfO₂ with an oxide layer of 50% Gd and 50% Sc, at 3.6×10¹⁴ cations/cm²", "family": "thinner and thicker dipole layers between amorphous silica and largely crystalline hafnia", "design": {"dopant": "Gd", "codopant": "Sc", "share": 50, "cations": 4}, "added_cations_1e14_per_cm2": {"Gd": 1.81, "Sc": 1.81}, "method": "Learned potentials made this structure. NEP89 quenched the two films, and PET-MAD relaxed them, and then, with every mass set to 25 u, melted the middle of the stack at 5000 K, held it at 3200 K for 4.5 ps, cooled it to 1400 K in 9 ps and then to 100 K, and relaxed it. r²SCAN in VASP at 420 eV (PAW, Γ point, dipole correction) then relaxed it for up to 12 steps, towards 0.12 eV/Å. Atoms tagged 0 stayed where the potentials put them, and those tagged 2 moved as one body. A threshold shift is the vacuum step of a blank, which is the same stack with a layer of HfO₂, less this stack's. The learned potential is poor for open 4f shells, so it melted Y in place of Gd, and only the DFT relaxation tells the two apart. There Gd is trivalent, with its 4f electrons held in the core, so their levels are left out of the gap. Our DFT code has no PAW file of Eu, Gd or Yb with 4f in the core, so VASP calculated these cells. The undoped ones are our DFT code's. The blank's layer has as many cations as this one. What HSE06 adds to the blank is taken from a blank with eight. No cell was tested for whether bonds still join the silica to the hafnia.", "check_against_measurements": "At this dose the method failed its check. With La, Al and Y, mean shifts from the blank were 0.165 V off, where predicting no shift gives 0.166, though the three came out in the measured order. From the stack with no layer, which wasn't the check's zero, they were 0.05 V off. The measured values were interpolated or scaled from other doses, and the other elements and quantities are unchecked at this one. Measured with Gd alone, in other stacks: about −0.35 V from a cap of unknown dose, though +0.11 V without the gate's silicon overlayer (Caraveo-Frescas et al., Applied Physics Letters, 2012). Measured with Sc alone, in other stacks: −0.05 V for a whole film of its oxide, with fixed charge taken out (Adachi et al., ECS Transactions 11(4), 157, 2007).", "limits": "There is no silicon channel, gate metal or fixed charge, and the layer was put at the interface by hand. The potentials have no explicit long-range electrostatics. PET-MAD's energies favour large dipoles more than r²SCAN's do, so it probably exaggerates differences between layers. The slab's free faces can set its gap. The melt's height is fixed by an assumed volume for each oxide, which the added thickness mostly repeats.", "note": "This is one small glass. Its step scatters from glass to glass by 0.6 to 1.2 V, depending on the layer, so only the mean of many is a prediction. A state's shares are of its weight inside VASP's PAW spheres, and another division would give other shares.", "zero_of_the_shifts": "The blank only adds HfO₂ to HfO₂, which should shift nothing, yet its vacuum step lies 0.21 ± 0.05 V from that of the stack with no layer, for an unknown cause. So the zero of these shifts is unsure by about that much, and those from the blank were mostly more negative than the measured ones. This layer's mean shift is negative from the blank and positive from the stack with no layer, so the calculation doesn't show which way it moves a threshold.", "threshold_shift_of_all_cells_V": {"mean": -0.132, "standard_error": 0.083, "cells": 128, "mean_from_the_stack_with_no_layer": 0.081}, "r2SCAN": {"vacuum_step_hafnia_less_silica_eV": -1.732, "slab_gap_eV": 3.388, "highest_filled_state_shares": {"O": 0.92, "Si": 0.0, "Hf": 0.05, "Gd": 0.0, "Sc": 0.02}, "lowest_empty_state_shares": {"O": 0.23, "Si": 0.0, "Hf": 0.76, "Gd": 0.01, "Sc": 0.0}, "threshold_shift_V": -0.12, "largest_force_left_eV_per_angstrom": 0.167, "dopants": {"Gd": {"effective_coordination_number": 5.92, "oxygen_bond_angstrom": 2.34, "share_of_its_oxygens_on_Si": 0.38, "share_of_its_oxygens_on_Hf": 0.77}, "Sc": {"effective_coordination_number": 5.02, "oxygen_bond_angstrom": 2.098, "share_of_its_oxygens_on_Si": 0.36, "share_of_its_oxygens_on_Hf": 0.64}}, "Si_O_Si_bridges": 43, "oxygens_on_one_Si": 10, "O_O_bonds": 0}, "structure_from_the_learned_potentials": {"cell_angstrom": [10.5, 10.5, 28.0], "elements": "O O O O Si O Si O O O O O Si O O Si Si Si O Si Si O O O Si O Si O O Si O O O Si O O O O O Si Si O O Si O O O O O Si Si O O O O O O Si Si O Si O O O Si Si O O Si O O Si O O Hf Hf O O O O O O O O O Hf Hf O Hf O Hf Hf Hf Hf O O Hf O Hf O O O O O O O O Hf Hf O Hf Hf Hf O O O Hf O O O O O O Hf O Hf O O O O O O Hf Hf O O O Hf O O O O Hf Hf Gd O O O Sc Gd O Sc O O", "tags": "1011000011011110101110010000111011011111000100010111010000001110010100101121121211222112121112222122121112122222112222212112111112122121111222121111111111", "positions_angstrom": [[3.564, 8.154, 10.591], [8.443, 6.073, 7.92], [6.707, 5.701, 12.576], [3.643, 1.671, 13.295], [9.724, 2.888, 8.402], [2.887, 0.908, 8.106], [4.263, 3.494, 7.074], [10.034, 6.24, 5.911], [0.855, 9.375, 10.127], [1.957, 2.53, 15.131], [4.219, 4.968, 6.407], [9.981, 6.749, 10.157], [3.691, 1.74, 9.276], [5.56, 6.532, 10.226], [9.816, 6.034, 12.629], [7.697, 0.242, 5.932], [2.514, 1.45, 12.192], [8.454, 5.959, 6.287], [7.223, 1.172, 11.31], [1.286, 3.302, 13.858], [5.63, 6.397, 13.616], [3.634, 6.554, 8.269], [2.22, 6.694, 6.105], [9.807, 0.555, 11.647], [1.938, 1.7, 7.02], [7.77, 4.581, 5.697], [6.352, 8.117, 6.191], [4.83, 7.526, 6.047], [7.846, 5.248, 10.275], [5.975, 0.335, 10.722], [8.817, 3.022, 12.114], [3.028, 2.708, 6.318], [8.921, 8.875, 9.107], [9.113, 5.637, 9.318], [8.655, 2.882, 7.214], [9.152, 1.982, 9.619], [4.938, 10.287, 11.825], [1.978, 4.725, 13.337], [2.849, 1.758, 10.654], [8.747, 1.743, 11.185], [7.491, 9.409, 8.575], [9.236, 10.458, 5.488], [0.541, 7.594, 8.005], [0.378, 9.887, 11.58], [6.641, 9.567, 5.459], [3.904, 3.24, 8.666], [10.012, 4.357, 9.036], [6.616, 9.623, 9.889], [6.643, 8.289, 7.774], [3.946, 6.74, 9.913], [6.917, 6.316, 11.052], [10.262, 8.55, 12.27], [7.672, 0.173, 7.566], [7.892, 7.577, 11.429], [0.144, 10.117, 7.773], [0.609, 8.67, 5.604], [5.844, 3.1, 6.903], [0.024, 8.908, 8.853], [0.727, 7.261, 6.405], [7.322, 1.73, 5.379], [9.489, 7.246, 11.646], [4.347, 5.459, 13.415], [3.201, 5.646, 10.958], [1.306, 0.767, 5.848], [0.179, 10.134, 6.142], [2.985, 5.776, 12.581], [0.671, 2.4, 7.821], [5.241, 7.946, 13.245], [3.73, 6.478, 6.671], [7.495, 7.1, 5.645], [5.156, 1.19, 9.609], [7.357, 3.101, 6.286], [7.248, 3.972, 14.849], [7.226, 4.002, 17.398], [7.342, 7.094, 22.193], [3.943, 1.439, 15.315], [4.831, 2.896, 16.416], [8.49, 1.844, 22.62], [4.201, 10.482, 16.898], [8.816, 3.595, 20.807], [5.917, 0.84, 15.046], [9.657, 8.663, 19.014], [3.24, 5.34, 22.618], [0.843, 3.591, 20.615], [0.804, 8.843, 22.573], [4.175, 6.999, 18.265], [0.284, 2.155, 16.652], [8.492, 8.842, 22.621], [5.54, 3.392, 18.276], [6.091, 3.596, 20.608], [7.656, 7.87, 18.595], [3.632, 8.94, 12.458], [1.466, 4.22, 18.615], [7.343, 3.594, 22.194], [3.246, 8.847, 22.617], [6.05, 8.845, 22.562], [4.682, 8.846, 21.087], [2.236, 2.428, 18.18], [9.934, 8.844, 21.098], [3.245, 1.844, 22.616], [10.38, 3.889, 14.337], [3.562, 3.594, 20.8], [2.42, 7.234, 13.039], [4.642, 5.108, 18.939], [2.29, 6.06, 18.257], [3.566, 7.095, 20.807], [1.384, 0.341, 16.61], [4.682, 1.846, 21.087], [7.346, 0.093, 22.194], [0.801, 1.846, 22.575], [9.933, 1.845, 21.099], [2.095, 3.593, 22.197], [5.603, 0.12, 18.393], [8.923, 5.978, 14.974], [8.815, 7.097, 20.802], [6.045, 5.345, 22.565], [2.095, 7.094, 22.198], [6.092, 7.093, 20.606], [0.844, 7.097, 20.614], [8.829, 6.837, 17.45], [3.565, 0.097, 20.8], [6.248, 6.717, 17.712], [1.231, 2.353, 12.56], [2.1, 0.094, 22.199], [3.473, 9.7, 14.562], [7.52, 5.645, 16.288], [4.622, 1.775, 19.071], [10.384, 1.635, 18.625], [9.046, 1.754, 15.839], [0.798, 5.348, 22.566], [6.801, 1.6, 17.822], [8.488, 5.347, 22.617], [4.679, 5.344, 21.089], [7.166, 2.255, 15.918], [6.049, 1.847, 22.561], [1.995, 8.828, 18.321], [0.492, 4.122, 16.93], [0.443, 7.263, 18.273], [6.942, 9.333, 17.448], [8.818, 0.094, 20.808], [0.844, 0.093, 20.618], [6.093, 0.093, 20.608], [2.328, 9.079, 16.337], [9.929, 5.347, 21.093], [0.448, 6.158, 14.583], [0.904, 7.643, 16.206], [10.337, 5.444, 19.073], [3.938, 7.754, 16.449], [8.597, 4.45, 13.427], [5.501, 9.0, 15.435], [4.821, 8.763, 19.038], [1.599, 0.568, 18.71], [1.87, 10.347, 12.238], [6.195, 6.662, 15.091]]}, "structure_after_r2SCAN": {"cell_angstrom": [10.5, 10.5, 28.0], "elements": "O O O O Si O Si O O O O O Si O O Si Si Si O Si Si O O O Si O Si O O Si O O O Si O O O O O Si Si O O Si O O O O O Si Si O O O O O O Si Si O Si O O O Si Si O O Si O O Si O O Hf Hf O O O O O O O O O Hf Hf O Hf O Hf Hf Hf Hf O O Hf O Hf O O O O O O O O Hf Hf O Hf Hf Hf O O O Hf O O O O O O Hf O Hf O O O O O O Hf Hf O O O Hf O O O O Hf Hf Gd O O O Sc Gd O Sc O O", "tags": "1011000011011110101110010000111011011111000100010111010000001110010100101121121211222112121112222122121112122222112222212112111112122121111222121111111111", "positions_angstrom": [[3.487, 8.156, 10.552], [8.443, 6.073, 7.92], [6.592, 5.662, 12.541], [3.547, 1.662, 13.22], [9.724, 2.888, 8.402], [2.887, 0.908, 8.106], [4.263, 3.494, 7.074], [10.034, 6.24, 5.911], [0.825, 9.35, 10.145], [1.833, 2.498, 14.998], [4.219, 4.968, 6.407], [9.941, 6.711, 10.21], [3.699, 1.735, 9.255], [5.489, 6.529, 10.233], [9.696, 6.016, 12.718], [7.697, 0.242, 5.932], [2.436, 1.424, 12.107], [8.454, 5.959, 6.287], [7.17, 1.15, 11.326], [1.156, 3.252, 13.712], [5.475, 6.352, 13.54], [3.634, 6.554, 8.269], [2.22, 6.694, 6.105], [9.728, 0.533, 11.619], [1.938, 1.7, 7.02], [7.77, 4.581, 5.697], [6.352, 8.117, 6.191], [4.83, 7.526, 6.047], [7.787, 5.236, 10.246], [5.933, 0.305, 10.726], [8.744, 3.031, 12.043], [3.028, 2.708, 6.318], [8.919, 8.865, 9.105], [9.088, 5.622, 9.328], [8.655, 2.882, 7.214], [9.118, 1.969, 9.594], [4.865, 10.25, 11.797], [1.802, 4.705, 13.248], [2.809, 1.723, 10.592], [8.685, 1.728, 11.15], [7.491, 9.409, 8.575], [9.236, 10.458, 5.488], [0.541, 7.594, 8.005], [0.294, 9.863, 11.578], [6.641, 9.567, 5.459], [3.904, 3.24, 8.666], [10.012, 4.357, 9.036], [6.612, 9.616, 9.889], [6.643, 8.289, 7.774], [3.883, 6.736, 9.898], [6.853, 6.298, 11.028], [10.174, 8.541, 12.279], [7.672, 0.173, 7.566], [7.83, 7.543, 11.438], [0.144, 10.117, 7.773], [0.609, 8.67, 5.604], [5.844, 3.1, 6.903], [0.024, 8.908, 8.853], [0.727, 7.261, 6.405], [7.322, 1.73, 5.379], [9.424, 7.208, 11.695], [4.188, 5.414, 13.358], [3.1, 5.638, 10.902], [1.306, 0.767, 5.848], [0.179, 10.134, 6.142], [2.831, 5.76, 12.515], [0.671, 2.4, 7.821], [5.095, 7.901, 13.171], [3.73, 6.478, 6.671], [7.495, 7.1, 5.645], [5.154, 1.184, 9.604], [7.357, 3.101, 6.286], [7.021, 3.921, 14.801], [6.951, 3.977, 17.358], [6.995, 7.105, 22.036], [3.765, 1.41, 15.221], [4.615, 2.888, 16.302], [8.143, 1.855, 22.464], [3.876, 10.481, 16.818], [8.469, 3.606, 20.651], [5.724, 0.791, 15.043], [9.333, 8.678, 18.888], [2.892, 5.351, 22.461], [0.495, 3.602, 20.458], [0.456, 8.854, 22.416], [3.881, 6.995, 18.164], [0.098, 2.249, 16.422], [8.144, 8.853, 22.464], [5.237, 3.378, 18.172], [5.743, 3.607, 20.451], [7.348, 7.843, 18.512], [3.517, 8.918, 12.401], [1.166, 4.256, 18.482], [6.995, 3.605, 22.037], [2.898, 8.858, 22.46], [5.702, 8.856, 22.405], [4.334, 8.857, 20.93], [1.946, 2.505, 17.959], [9.586, 8.855, 20.942], [2.897, 1.855, 22.46], [10.222, 3.682, 14.274], [3.214, 3.605, 20.643], [2.331, 7.238, 12.957], [4.312, 5.094, 18.801], [1.98, 6.109, 18.185], [3.219, 7.106, 20.651], [1.074, 0.38, 16.455], [4.334, 1.857, 20.93], [6.998, 0.104, 22.037], [0.453, 1.856, 22.418], [9.586, 1.856, 20.943], [1.748, 3.604, 22.041], [5.29, 0.122, 18.289], [8.749, 5.808, 15.008], [8.467, 7.108, 20.646], [5.698, 5.356, 22.408], [1.748, 7.105, 22.041], [5.745, 7.104, 20.449], [0.497, 7.108, 20.457], [8.528, 6.838, 17.369], [3.218, 0.108, 20.644], [5.955, 6.707, 17.621], [1.139, 2.334, 12.404], [1.752, 0.104, 22.042], [3.281, 9.694, 14.488], [7.269, 5.587, 16.24], [4.283, 1.775, 18.936], [10.126, 1.79, 18.434], [8.808, 1.771, 15.791], [0.45, 5.359, 22.409], [6.503, 1.6, 17.788], [8.14, 5.358, 22.46], [4.331, 5.354, 20.932], [6.933, 2.232, 15.895], [5.702, 1.858, 22.404], [1.665, 8.904, 18.207], [0.356, 4.272, 16.698], [0.146, 7.3, 18.168], [6.637, 9.325, 17.399], [8.47, 0.105, 20.651], [0.496, 0.104, 20.461], [5.745, 0.104, 20.451], [2.054, 9.121, 16.244], [9.582, 5.358, 20.936], [0.31, 5.959, 14.767], [0.632, 7.682, 16.155], [10.027, 5.445, 18.923], [3.625, 7.745, 16.37], [8.427, 4.398, 13.4], [5.299, 8.945, 15.393], [4.478, 8.776, 18.905], [1.283, 0.627, 18.554], [1.786, 10.341, 12.211], [6.015, 6.613, 15.026]]}, "run_times": ["melt and quench of 2 cells with the learned potential PET-MAD, 64 runs (154 atoms): 2,725 to 5,747 s each on 4 vCPUs (AMD EPYC, Intel Xeon).", "r²SCAN relaxation in VASP, 128 runs (154 atoms): 889 to 4,118 s each on 16 vCPUs (AMD EPYC, Intel Xeon).", "HSE06 single point in VASP, 4 runs (154 atoms): 1,072 to 1,148 s each on 16 vCPUs (AMD EPYC, Intel Xeon)."]}